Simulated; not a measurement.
{"material": "amorphous Si₇₈N₁₇O₅ at 2.291 g/cm³", "nominal_atomic_percent": {"N": 17.0, "O": 5.0, "Si": 78.0}, "how_its_cells_were_made": "Learned potentials (NEPs) cooled 6 melts of about 100 atoms (starting temperature 2900 to 3200 K) at 5 to 22 K/ps, at the stated density. Of several coolings of each, the amorphous one of lowest energy was annealed by the learned potential PET-MAD. The amorphous ones were 5 from NEP89 and 1 from the NEP fitted to PBEsol. VASP, in r²SCAN+rVV10 without spin, then relaxed each glass's atoms at 0 K. Springs hindered gas molecules from forming while it was hot. The density is an input. So fast a quench leaves far more dangling bonds than a real film has, and the composition may really crystallise or unmix.", "cell": "Number 3 of 6. One cell's values scatter about the glass's.", "atoms_in_the_cell": {"N": 18, "O": 5, "Si": 80}, "structure": {"method": "A learned potential's quench, last relaxed in r²SCAN+rVV10 by our DFT code.", "cubic_cell_side_angstrom": 12.318, "positions_angstrom": {"N": [[2.31, 7.46, 5.16], [11.26, 9.24, 8.43], [1.61, 11.89, 3.82], [1.4, 5.39, 9.11], [10.44, 7.1, 10.47], [5.15, 5.72, 8.32], [2.92, 10.14, 5.61], [6.35, 8.23, 7.88], [0.28, 10.76, 6.29], [3.61, 8.1, 7.44], [7.09, 6.63, 10.09], [6.87, 3.64, 9.31], [8.69, 8.89, 9.3], [11.92, 7.77, 6.22], [0.76, 9.27, 3.8], [2.51, 7.34, 2.37], [5.25, 8.54, 5.21], [8.07, 5.99, 7.94]], "O": [[8.41, 4.41, 1.6], [8.77, 12.28, 1.1], [10.26, 11.11, 11.52], [6.16, 12.25, 1.86], [6.95, 11.27, 11.9]], "Si": [[9.52, 1.73, 10.54], [0.92, 6.61, 5.93], [1.54, 1.03, 11.58], [2.47, 5.72, 1.68], [3.74, 2.48, 8.25], [2.46, 1.2, 6.63], [4.62, 4.26, 5.19], [8.23, 4.75, 12.28], [1.37, 10.52, 4.87], [5.83, 5.7, 3.48], [10.52, 1.35, 7.06], [8.98, 1.5, 5.13], [2.96, 10.35, 0.99], [0.1, 9.17, 7.14], [3.06, 2.56, 10.5], [10.44, 0.14, 4.03], [2.69, 10.74, 9.08], [5.79, 11.89, 10.88], [1.43, 7.67, 3.67], [8.65, 8.18, 0.67], [11.7, 10.33, 11.14], [11.71, 9.48, 2.68], [0.28, 0.03, 7.23], [6.83, 0.14, 8.71], [4.79, 2.55, 1.45], [7.36, 11.43, 1.15], [1.29, 4.2, 10.43], [3.56, 8.51, 5.77], [8.4, 3.79, 5.22], [3.96, 4.77, 7.4], [8.91, 9.29, 6.01], [1.58, 7.01, 9.85], [6.36, 2.88, 5.96], [9.24, 0.08, 8.71], [4.87, 7.47, 8.45], [1.44, 2.62, 3.13], [0.53, 10.56, 0.85], [9.99, 0.23, 0.01], [3.89, 8.33, 1.87], [5.29, 1.9, 11.57], [11.66, 5.73, 0.65], [10.67, 7.54, 1.75], [0.29, 0.64, 3.27], [7.71, 9.48, 2.44], [10.23, 7.31, 5.89], [4.92, 6.93, 0.2], [9.34, 5.31, 6.92], [3.97, 10.3, 11.04], [6.14, 2.38, 8.25], [5.34, 0.74, 3.04], [7.72, 7.57, 8.74], [11.2, 3.73, 7.61], [12.15, 0.55, 0.92], [3.08, 12.01, 2.75], [10.29, 5.43, 11.12], [6.66, 0.71, 5.09], [1.39, 5.96, 11.96], [7.4, 2.96, 10.87], [3.99, 7.93, 10.61], [9.65, 9.95, 8.25], [1.56, 4.93, 7.39], [5.91, 11.45, 6.75], [2.68, 1.53, 1.39], [11.19, 3.52, 9.99], [7.11, 6.71, 11.85], [6.75, 5.31, 8.92], [6.46, 9.15, 6.39], [8.16, 4.99, 3.16], [0.71, 11.81, 9.72], [2.12, 8.62, 8.26], [0.54, 4.53, 2.29], [5.66, 8.17, 3.52], [9.93, 6.53, 3.69], [3.52, 11.38, 6.79], [12.19, 5.87, 3.99], [9.65, 10.21, 3.85], [4.65, 4.95, 1.56], [2.46, 3.16, 5.21], [11.7, 8.3, 9.93], [9.49, 8.53, 10.84]]}}, "density": {"method": "It's an input.", "g_per_cm3": 2.29}, "pressure": {"method": "The static pressure at that density, in r²SCAN+rVV10 by our DFT code.", "known_error": "It was within 1.5 GPa of VASP's in 19 films. It depends on the quench, and isn't a prediction of a deposited film's stress.", "gpa": -4.4}, "thermal_conductivity": {"method": "Calculated by the harmonic theory of Allen and Feldman, in r²SCAN+rVV10 without spin, by our plane-wave PAW DFT code. That relaxed the cell's atoms again at its volume, to 0.003 eV/Å, and found its force constants by perturbation theory, at 500 eV and the k-point (¼, ¼, ¼). They were interpolated to 4×4×4 wavevectors. The long-ranged forces of the Born charges are left out in this cell, where the filled and empty levels at that k-point, which may be a defect's, lie within 0.5 eV, and the levels there are smeared by 0.05 eV. A mode's diffusivity sums its couplings to the others by the heat flux, and we gave that sum's delta function a Gaussian's standard deviation of 1.1 meV, which is four spacings of the lower half of the modes. The modes have Bose–Einstein statistics, and the structure is frozen at every temperature. Anharmonicity, the long free paths of sound waves, any electrons' heat and a film's interfaces are left out.", "known_error": "It failed its check, and can read far too low. For 17 films of silicon nitride, silicon and carbon at room temperature, it gave a median 0.7 of the measured value, and 0.4 to 1.0 for eight in ten. It told them apart no better than one constant does. Hydrogenated silicon came out at a third of the measured value, and a bulk diamond-like carbon at under a tenth. Three carbon films read 0.8 to 1.5 at room temperature, and 0.4 to 0.9 at 100 K.", "cautions": ["Some of these results are doubtful; see the notes after them."], "at_300_k_w_per_m_k": 0.765, "along_x_y_and_z_at_300_k_w_per_m_k": [0.784, 0.698, 0.814], "by_temperature_w_per_m_k": {"100 K": 0.435, "150 K": 0.59, "200 K": 0.679, "250 K": 0.732, "300 K": 0.765, "400 K": 0.802, "500 K": 0.821, "600 K": 0.832}, "notes_on_the_results": {"cautions": ["In this cell, halving or doubling the Gaussian changes the value at 100 K by 14%."]}}, "run_times": ["r²SCAN+rVV10 relaxation, perturbation theory and Allen–Feldman sums in our DFT code (103 atoms): 1,736 s on 16 vCPUs (AMD EPYC)."]}